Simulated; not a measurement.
{"formula": "KCaBe2(BO3)2F", "space_group": "P-31c", "property": "Seebeck coefficient against doping and temperature", "of": {"carriers": "electrons"}, "method": {"name": "Boltzmann equation at a constant relaxation time, on HSE06's bands with spin–orbit coupling, as our own script fitted them to its levels and r²SCAN's", "program": "The DFT code and BoltzTraP2 26.3.1", "known_error": "In our only tests with gaps over 1 eV in r²SCAN, on three oxides and TiCoSb, whose gaps reach 2.2 eV, it fell short of all 14 measured coefficients, typically by a third. Our checks add no k-points between the lines that a note describes, so a value can occasionally be off by several times what they show, above all where many bands cross near an edge, as in a supercell."}, "notes": ["Each mass is that of one parabolic band with as many electrons and the same conductivity or Seebeck coefficient.", "The values without an axis are for grains of all orientations side by side.", "While one sign of carrier conducts, the coefficient depends on how the relaxation time changes with energy, and not on its length. The second set of values has scattering in proportion to the density of states, which in doped crystals missed measurements by more, nearly always falling short, and sometimes had the wrong sign.", "The highest power factor is sought among the dopings of 10¹⁷ to 10²¹ per cm³ that give the coefficient the carriers' own sign, and leave the Fermi level within 0.5 eV of the gap.", "Doping only moves the Fermi level in the static crystal's bands, which is crude at 10²¹ per cm³. Phonon drag and polarons are left out, and whether the crystal can be so doped or so heated isn't calculated.", "The remaining notes are on the crystal's structure and ground state.", "The gap in r²SCAN is typically 20 to 30% too narrow, by our tests."], "structure": {"cell": {"a": 4.709, "c": 14.563}, "sites": [["K", "2a", 0, 0, 0.25], ["Ca", "2b", 0, 0, 0], ["Be", "4f", "1/3", "2/3", 0.1332], ["B", "4f", "1/3", "2/3", 0.6055], ["O", "12i", 0.0223, 0.3984, 0.6044], ["F", "2c", "1/3", "2/3", 0.25]], "relaxed_in": "r²SCAN", "starting_structure": "a measured one from the Crystallography Open Database"}, "values": {"net_doping_per_cm3": [1e+18, 1e+19, 1e+20, 1e+21], "seebeck_coefficient_microvolt_per_K": {"300 K": [-421, -229, -77, null], "600 K": [-511, -315, -137, null], "900 K": [-564, -366, -180, null]}, "seebeck_coefficient_with_scattering_by_density_of_states_microvolt_per_K": {"300 K": [-376, -187, -51, null], "600 K": [-464, -269, -98, null], "900 K": [-514, -318, -135, null]}, "seebeck_coefficient_by_axis_microvolt_per_K": {"a": {"300 K": [-421, -229, -77, null], "600 K": [-511, -315, -137, null], "900 K": [-564, -367, null, null]}, "c": {"300 K": [-421, -229, -77, null], "600 K": [-511, -315, -137, null], "900 K": [-563, -366, null, null]}}, "conductivity_over_relaxation_time_1e18_per_ohm_m_s": {"300 K": [0.05, 0.5, 4.8, null], "600 K": [0.048, 0.48, 4.7, null], "900 K": [0.047, 0.47, null, null]}, "conductivity_over_relaxation_time_by_axis_1e18_per_ohm_m_s": {"a": {"300 K": [0.042, 0.42, 4.0, null], "600 K": [0.041, 0.41, 3.9, null], "900 K": [0.039, 0.39, null, null]}, "c": {"300 K": [0.065, 0.65, 6.3, null], "600 K": [0.064, 0.64, 6.2, null], "900 K": [0.062, 0.62, null, null]}}, "fermi_level_above_the_conduction_band_bottom_eV": {"300 K": [-0.06, 0.01, 0.13, null], "600 K": [-0.18, -0.05, 0.11, null], "900 K": [-0.32, -0.13, 0.08, null]}, "conductivity_mass_in_electron_masses": {"300 K": [0.57, 0.57, 0.59, null], "600 K": [0.58, 0.58, 0.6, null], "900 K": [0.6, 0.6, null, null]}, "seebeck_mass_in_electron_masses": {"300 K": [0.57, 0.57, 0.57, null], "600 K": [0.57, 0.57, 0.58, null], "900 K": [0.57, 0.57, 0.58, null]}, "highest_power_factor_over_relaxation_time_1e10_W_per_m_K2_s": {"300 K": 3.2, "600 K": null, "900 K": null}, "doping_at_that_power_factor_per_cm3": {"300 K": 4e+19, "600 K": null, "900 K": null}, "seebeck_coefficient_at_that_power_factor_microvolt_per_K": {"300 K": -131, "600 K": null, "900 K": null}, "gap_of_these_bands_eV": 7.13}, "ground_state": {"method": "r²SCAN", "program": "dft", "energy_above_hull_meV_per_atom": 0, "magnetic_order": "none"}, "notes_on_the_results": {"notes": ["The bands are r²SCAN's, corrected by a fit to HSE06's own levels at 34 k-points. Near the edges the fit misses a point that is left out of it by about 4 meV, on average.", "The bands have a gap of 7.13 eV, against a gap of 5.88 eV in r²SCAN with spin–orbit coupling.", "The sums count the calculated bands' states within 1.2 eV of the band edges, with BoltzTraP2's limit on the Fermi function's argument (fd._FD_XMAX) set to 60. For the second set, our script finds the mean squared velocity at each energy in bins of 0.005 meV, on up to eight randomly shifted k-meshes.", "BoltzTraP2 interpolated the bands from 714 k-points that symmetry leaves distinct, and misses further points near the edges by about 1 meV. The crystal's lattice planes lie up to 14.6 Å apart, so each k-point near a band edge was put on a line of 16 across the zone, at right angles to those planes. As a check, the sums were repeated with lines of half as many, and with a Fourier series that is smoother from one line to the next, each time with other random shifts. That changes the given tables of Seebeck coefficients and conductivities by 5% or less, with a coefficient's size taken as at least 86 μV/K and at most 500. Any that it changes by over 5%, or doesn't give, is null, as is an axis's coefficient wherever its conductivity is. So is any mass or power factor that rests on one, or itself changes by over 10%, or whose best doping isn't settled.", "A Seebeck coefficient is also null where the Fermi level would lie over 0.5 eV beyond the gap, which wasn't calculated."]}, "run_times": {"this_property": ["r²SCAN+SOC single point with band energies, 4 runs (26 atoms, 48 k-points): from 10 s (bands at 4 k-points) to 49 s (bands at 92 k-points) on 16 vCPUs (AMD EPYC), summing to 1.7 min.", "Gaussian-process model of a hybrid's correction to the bands, 3 runs: 1 s each on 4 vCPUs (Intel Xeon), summing to 3 s.", "HSE06+SOC single point with band energies, 2 runs (26 atoms, 12 k-points, light settings): 2.6 min (bands at 12 k-points) and 3.8 min (bands at 18 k-points) on 16 vCPUs (AMD EPYC).", "r²SCAN+SOC single point with band energies, 6 runs (26 atoms, 48 k-points): from 43 s (bands at 104 k-points) to 2.5 min (bands at 105 k-points) on 16 vCPUs (Intel Xeon), summing to 8.4 min.", "BoltzTraP2, band interpolation and Boltzmann transport, 3 runs (26 atoms, 20 bands): from 35 s to 65 s (both of those: 714 irreducible k-points) on 4 vCPUs, summing to 2.5 min.", "Together these used 4.6 vCPU-hours."]}}